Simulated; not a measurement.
{"material": "amorphous SiO₂/largely crystalline HfO₂ with an oxide layer of 50% Al and 50% P", "family": "dipole layers between amorphous silica and largely crystalline hafnia", "design": {"dopant": "P", "codopant": "Al", "share": 50}, "added_cations_1e14_per_cm2": {"Al": 3.63, "P": 3.63}, "method": "Learned potentials made this structure. NEP89 quenched the two films, and PET-MAD relaxed them, and then, with every mass set to 25 u, melted the middle of the stack at 5000 K, held it at 3200 K for 4.5 ps, cooled it to 1400 K in 9 ps and then to 100 K, and relaxed it. r²SCAN at 500 eV (PAW, Γ point, dipole correction) then relaxed it for up to 12 steps, towards 0.12 eV/Å. Atoms tagged 0 stayed where the potentials put them, and those tagged 2 moved as one body. The undoped stacks' and crystalline oxides' values were calculated beforehand in the DFT code, with the same PAW files. A threshold shift is the vacuum step of a blank, which is the same stack with a layer of HfO₂, less this stack's. In trials with P alone, no chain of bonds joined the silica to the hafnia in 3 of 16 cells. The shift of such a cell is that of two separate faces with the oxide between them, and not of a bonded gate stack.", "check_against_measurements": "This method missed its check: for six elements, differences between mean shifts were 0.32 V off, where 0.25 was allowed and predicting no change gives 0.44. That supports a large change's direction, and not its size. The other quantities are unchecked. Measured with Al alone, in other stacks: +40 mV for each 10¹⁴/cm² (Suarez-Segovia et al., IEEE Electron Device Letters), and +0.12 V for 0.56 nm of its oxide (Zheng et al., IEEE Transactions on Electron Devices, 2022). No measured shift was compared for P.", "limits": "There is no silicon channel, gate metal or fixed charge, and the layer was put at the interface by hand. The potentials have no explicit long-range electrostatics. PET-MAD's energies favour large dipoles more than r²SCAN's do, so it probably exaggerates differences between layers. The slab's free faces can set its gap. The melt's height is fixed by an assumed volume for each oxide, which the added thickness mostly repeats.", "note": "This is one small glass. Its step scatters from glass to glass by 0.6 to 1.2 V, depending on the layer, so only the mean of many is a prediction. A state's shares are as the DFT code divides it among the atoms, and another division would give other shares.", "zero_of_the_shifts": "The blank only adds HfO₂ to HfO₂, which should shift nothing, yet its vacuum step lies 0.26 ± 0.05 V from that of the stack with no layer, for an unknown cause. So the zero of these shifts is unsure by about that much, and those from the blank were mostly more negative than the measured ones. This layer's mean shift is negative from the blank and positive from the stack with no layer, so the calculation doesn't show which way it moves a threshold.", "threshold_shift_of_all_cells_V": {"mean": -0.025, "standard_error": 0.11, "cells": 124, "mean_from_the_stack_with_no_layer": 0.246}, "r2SCAN": {"vacuum_step_hafnia_less_silica_eV": -2.253, "slab_gap_eV": 3.477, "highest_filled_state_shares": {"Si": 0.0, "O": 0.94, "Hf": 0.0, "P": 0.03, "Al": 0.03}, "lowest_empty_state_shares": {"Si": 0.0, "O": 0.37, "Hf": 0.63, "P": 0.0, "Al": 0.0}, "threshold_shift_V": 0.47, "largest_force_left_eV_per_angstrom": 0.068, "dopants": {"Al": {"effective_coordination_number": 4.17, "oxygen_bond_angstrom": 1.783, "share_of_its_oxygens_on_Si": 0.33, "share_of_its_oxygens_on_Hf": 0.33}, "P": {"effective_coordination_number": 3.92, "oxygen_bond_angstrom": 1.529, "share_of_its_oxygens_on_Si": 0.2, "share_of_its_oxygens_on_Hf": 0.47}}, "Si_O_Si_bridges": 44, "oxygens_on_one_Si": 8, "O_O_bonds": 0}, "structure_from_the_learned_potentials": {"cell_angstrom": [10.5, 10.5, 30.0], "elements": "Si Si Si O O Si O Si O O O O O Si O Si O Si O O O Si O O Si O O O O O Si Si Si O Si Si O Si O O O O Si O Si O O O O O Si Si O O O Si Si O O O Si O O Si O O O O O O O O O O Hf O Hf Hf Hf O O Hf O O O O O O Hf Hf O Hf Hf O O Hf Hf O O Hf Hf Hf O O O Hf O Hf O Hf Hf O O O O O Hf O O Hf O O O O O O O O O O Hf O O O O O Hf O O Hf O O O Hf O P O O P O O O O Al Al O O O O P O O Al O O Al O P", "tags": "011111111000010101011101111100100011001111100111110000000001000010010111211122221121122112212122121221212111221211121122111121211211222121222221111111111111111111111111", "positions_angstrom": [[6.223, 4.49, 6.728], [6.296, 4.576, 9.798], [8.345, 2.528, 10.867], [1.186, 1.047, 12.306], [9.053, 7.65, 13.436], [1.386, 5.673, 10.87], [0.951, 4.96, 9.501], [10.466, 7.301, 12.732], [0.089, 5.934, 11.834], [4.187, 0.811, 6.077], [7.568, 8.087, 6.179], [6.368, 3.982, 8.256], [7.666, 4.291, 5.98], [6.035, 7.752, 15.079], [9.73, 7.758, 7.66], [4.609, 1.429, 12.112], [4.166, 2.169, 8.272], [7.578, 1.09, 13.147], [9.373, 4.705, 7.914], [8.543, 2.179, 12.445], [3.461, 7.669, 13.22], [4.754, 7.04, 12.604], [4.89, 8.663, 6.532], [1.053, 7.07, 13.935], [8.604, 9.006, 14.245], [6.887, 6.067, 10.183], [8.052, 10.072, 13.142], [6.731, 9.134, 10.67], [3.679, 10.112, 8.371], [10.27, 10.38, 7.388], [7.279, 10.278, 9.616], [9.988, 9.17, 8.402], [6.169, 7.696, 6.988], [6.127, 0.39, 8.553], [6.274, 7.612, 10.184], [4.033, 4.397, 11.699], [9.416, 6.224, 5.631], [9.2, 7.764, 6.125], [9.62, 3.184, 10.142], [2.468, 4.751, 11.602], [4.776, 5.417, 12.692], [0.211, 8.483, 11.615], [1.43, 8.577, 10.526], [8.571, 9.499, 9.079], [10.389, 3.931, 8.927], [4.917, 7.457, 11.038], [7.904, 1.098, 10.278], [7.106, 3.545, 10.731], [2.05, 7.092, 10.429], [7.391, 8.631, 15.301], [9.216, 4.729, 6.284], [3.746, 9.859, 6.751], [6.428, 7.874, 8.612], [5.076, 3.48, 6.122], [2.205, 9.547, 6.21], [0.645, 10.102, 6.054], [0.906, 2.618, 6.385], [0.977, 9.071, 9.022], [0.717, 1.18, 5.583], [4.73, 4.492, 10.232], [3.995, 2.358, 6.651], [5.842, 6.102, 6.69], [2.51, 2.918, 6.259], [4.596, 0.791, 9.034], [4.456, 0.991, 10.583], [0.59, 2.769, 8.005], [10.373, 3.712, 5.708], [2.465, 9.62, 11.234], [10.183, 8.895, 5.359], [6.038, 7.524, 13.48], [9.812, 9.736, 14.974], [1.832, 9.546, 13.723], [9.766, 4.736, 22.818], [7.773, 0.827, 21.002], [6.6, 4.952, 17.372], [1.195, 4.104, 15.005], [1.017, 0.6, 23.111], [6.266, 8.509, 24.208], [2.762, 3.262, 24.211], [6.266, 9.983, 22.819], [3.616, 3.114, 19.703], [9.847, 2.186, 20.604], [6.266, 2.01, 22.626], [1.787, 1.156, 15.474], [4.821, 8.541, 20.492], [4.514, 1.966, 24.584], [1.016, 1.971, 24.584], [4.481, 0.734, 21.087], [6.589, 2.575, 20.527], [9.766, 3.264, 24.211], [2.767, 9.986, 22.825], [10.04, 7.284, 20.511], [6.263, 3.261, 24.21], [2.389, 3.091, 17.419], [1.016, 7.219, 24.584], [9.769, 8.513, 24.212], [4.486, 2.655, 17.889], [2.766, 2.013, 22.625], [5.956, 1.18, 19.11], [4.516, 0.599, 23.11], [4.514, 5.847, 23.104], [6.144, 10.102, 20.324], [6.269, 7.259, 22.622], [4.536, 6.048, 21.027], [8.012, 1.966, 24.582], [1.801, 9.467, 18.125], [0.206, 4.852, 18.155], [2.67, 1.508, 20.502], [8.017, 7.216, 24.577], [1.015, 5.852, 23.108], [6.344, 6.998, 20.406], [1.012, 4.413, 24.637], [6.089, 3.682, 18.911], [3.394, 8.258, 18.316], [4.61, 4.45, 17.019], [4.514, 4.407, 24.632], [4.144, 6.721, 17.123], [1.081, 3.121, 20.336], [9.772, 2.015, 22.627], [2.767, 8.511, 24.21], [2.965, 5.95, 18.817], [5.822, 6.491, 18.533], [1.278, 8.512, 19.932], [2.756, 0.582, 18.726], [8.014, 4.408, 24.633], [8.207, 6.257, 20.915], [9.768, 9.985, 22.824], [7.431, 8.654, 20.001], [8.293, 3.424, 20.683], [6.265, 4.733, 22.818], [3.089, 7.374, 20.305], [0.866, 0.708, 21.018], [4.517, 7.214, 24.577], [2.765, 7.262, 22.624], [9.776, 7.265, 22.625], [10.132, 2.257, 16.53], [8.015, 5.848, 23.106], [1.006, 6.059, 20.888], [2.763, 4.735, 22.822], [8.016, 0.597, 23.111], [4.518, 9.656, 24.635], [8.014, 9.657, 24.636], [1.018, 9.661, 24.641], [1.95, 4.279, 18.959], [3.627, 0.449, 12.945], [7.085, 1.846, 16.14], [7.411, 1.6, 14.684], [6.038, 6.348, 15.945], [9.572, 1.164, 17.395], [10.407, 6.385, 16.193], [8.077, 0.839, 16.891], [4.586, 8.282, 15.678], [8.454, 5.582, 17.516], [1.316, 2.708, 15.954], [2.674, 8.064, 14.719], [9.965, 7.216, 18.502], [7.422, 3.28, 16.458], [1.846, 8.978, 16.147], [10.432, 10.416, 17.519], [2.181, 10.5, 12.526], [6.097, 1.153, 12.565], [9.302, 1.688, 18.79], [1.207, 5.769, 15.145], [4.183, 2.939, 12.347], [2.714, 6.478, 15.764], [0.96, 10.205, 15.172], [5.638, 1.55, 16.482], [9.895, 6.01, 17.552]]}, "structure_after_r2SCAN": {"cell_angstrom": [10.5, 10.5, 30.0], "elements": "Si Si Si O O Si O Si O O O O O Si O Si O Si O O O Si O O Si O O O O O Si Si Si O Si Si O Si O O O O Si O Si O O O O O Si Si O O O Si Si O O O Si O O Si O O O O O O O O O O Hf O Hf Hf Hf O O Hf O O O O O O Hf Hf O Hf Hf O O Hf Hf O O Hf Hf Hf O O O Hf O Hf O Hf Hf O O O O O Hf O O Hf O O O O O O O O O O Hf O O O O O Hf O O Hf O O O Hf O P O O P O O O O Al Al O O O O P O O Al O O Al O P", "tags": "011111111000010101011101111100100011001111100111110000000001000010010111211122221121122112212122121221212111221211121122111121211211222121222221111111111111111111111111", "positions_angstrom": [[6.223, 4.49, 6.728], [6.272, 4.583, 9.791], [8.322, 2.542, 10.85], [1.272, 1.102, 12.274], [9.033, 7.786, 13.456], [1.352, 5.714, 10.913], [0.909, 4.969, 9.564], [10.456, 7.399, 12.778], [0.08, 6.02, 11.899], [4.187, 0.811, 6.077], [7.568, 8.087, 6.179], [6.368, 3.982, 8.256], [7.666, 4.291, 5.98], [6.017, 7.912, 15.103], [9.73, 7.758, 7.66], [4.647, 1.481, 12.121], [4.166, 2.169, 8.272], [7.62, 1.258, 13.212], [9.373, 4.705, 7.914], [8.576, 2.29, 12.436], [3.455, 7.667, 13.311], [4.742, 7.061, 12.648], [4.89, 8.663, 6.532], [1.009, 7.215, 14.015], [8.61, 9.138, 14.28], [6.865, 6.07, 10.191], [8.074, 10.234, 13.205], [6.736, 9.126, 10.676], [3.679, 10.112, 8.371], [10.27, 10.38, 7.388], [7.275, 10.277, 9.62], [9.988, 9.17, 8.402], [6.169, 7.696, 6.988], [6.127, 0.39, 8.553], [6.257, 7.617, 10.187], [4.012, 4.441, 11.699], [9.416, 6.224, 5.631], [9.2, 7.764, 6.125], [9.592, 3.17, 10.109], [2.452, 4.817, 11.646], [4.773, 5.436, 12.713], [0.223, 8.56, 11.646], [1.427, 8.613, 10.538], [8.571, 9.499, 9.079], [10.389, 3.931, 8.927], [4.913, 7.478, 11.081], [7.872, 1.087, 10.333], [7.068, 3.541, 10.722], [2.026, 7.12, 10.449], [7.363, 8.799, 15.308], [9.216, 4.729, 6.284], [3.746, 9.859, 6.751], [6.428, 7.874, 8.612], [5.076, 3.48, 6.122], [2.205, 9.547, 6.21], [0.645, 10.102, 6.054], [0.906, 2.618, 6.385], [0.977, 9.071, 9.022], [0.717, 1.18, 5.583], [4.705, 4.525, 10.232], [3.995, 2.358, 6.651], [5.842, 6.102, 6.69], [2.51, 2.918, 6.259], [4.596, 0.791, 9.034], [4.56, 0.995, 10.598], [0.59, 2.769, 8.005], [10.373, 3.712, 5.708], [2.497, 9.623, 11.255], [10.183, 8.895, 5.359], [6.021, 7.559, 13.532], [9.823, 9.82, 15.049], [1.883, 9.646, 13.769], [9.779, 5.172, 22.978], [7.725, 1.19, 21.163], [6.67, 5.251, 17.497], [1.158, 4.342, 15.174], [1.03, 1.036, 23.272], [6.279, 8.945, 24.368], [2.775, 3.698, 24.371], [6.279, 10.419, 22.979], [3.704, 3.381, 19.76], [9.922, 2.618, 20.746], [6.278, 2.446, 22.786], [1.635, 1.349, 15.454], [4.803, 8.896, 20.616], [4.527, 2.402, 24.744], [1.029, 2.407, 24.744], [4.53, 1.152, 21.248], [6.624, 2.891, 20.662], [9.778, 3.7, 24.371], [2.78, 10.422, 22.985], [10.062, 7.716, 20.662], [6.276, 3.697, 24.37], [2.545, 3.217, 17.409], [1.029, 7.655, 24.744], [9.782, 8.949, 24.373], [4.625, 2.863, 17.983], [2.779, 2.449, 22.785], [5.927, 1.477, 19.195], [4.528, 1.035, 23.27], [4.526, 6.283, 23.264], [6.123, 10.438, 20.453], [6.282, 7.695, 22.782], [4.551, 6.424, 21.181], [8.024, 2.402, 24.742], [1.828, 9.746, 18.201], [0.348, 5.162, 18.237], [2.706, 1.843, 20.63], [8.03, 7.652, 24.737], [1.028, 6.288, 23.268], [6.353, 7.356, 20.532], [1.025, 4.849, 24.797], [6.218, 3.926, 18.973], [3.394, 8.511, 18.434], [4.641, 4.747, 17.224], [4.527, 4.843, 24.792], [4.153, 6.949, 17.255], [1.162, 3.469, 20.323], [9.785, 2.451, 22.787], [2.779, 8.947, 24.371], [3.003, 6.211, 18.973], [5.86, 6.785, 18.671], [1.288, 8.904, 20.048], [2.768, 0.839, 18.903], [8.027, 4.844, 24.793], [8.215, 6.665, 21.085], [9.781, 10.421, 22.984], [7.431, 9.018, 20.124], [8.31, 3.779, 20.826], [6.278, 5.169, 22.979], [3.069, 7.679, 20.424], [0.88, 1.131, 21.198], [4.53, 7.65, 24.737], [2.777, 7.698, 22.784], [9.789, 7.701, 22.785], [10.27, 2.603, 16.912], [8.027, 6.284, 23.266], [1.026, 6.53, 21.099], [2.776, 5.171, 22.982], [8.028, 1.033, 23.271], [4.531, 10.092, 24.796], [8.027, 10.093, 24.796], [1.031, 10.097, 24.801], [2.106, 4.483, 18.882], [3.696, 0.455, 12.94], [7.22, 2.179, 16.172], [7.588, 1.838, 14.746], [6.055, 6.578, 16.066], [9.638, 1.442, 17.622], [10.297, 6.633, 16.302], [8.178, 1.204, 17.006], [4.56, 8.458, 15.684], [8.509, 5.823, 17.869], [1.35, 2.903, 16.033], [2.749, 8.224, 14.809], [10.076, 7.502, 18.648], [7.515, 3.633, 16.452], [1.887, 9.202, 16.225], [10.449, 10.659, 17.65], [2.24, 10.541, 12.524], [6.108, 1.326, 12.716], [9.305, 1.816, 19.059], [1.142, 6.007, 15.288], [4.121, 2.964, 12.314], [2.659, 6.69, 15.947], [0.96, 10.331, 15.177], [5.774, 1.867, 16.511], [9.941, 6.284, 17.721]]}, "run_times": ["melt and quench of 2 cells with the learned potential PET-MAD, 64 runs (168 atoms): 2,604 to 7,128 s each on 4 vCPUs (AMD EPYC, Intel Xeon).", "r²SCAN relaxation, 127 runs (168 atoms): 114 to 1,436 s each on 16 vCPUs (AMD EPYC, Intel Xeon).", "HSE06 single point, 4 runs (168 atoms): 409 to 771 s each on 16 vCPUs (AMD EPYC, Intel Xeon)."]}